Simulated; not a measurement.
{"formula": "C3H3KO3", "space_group": "P2_1/c", "property": "relaxed structure and formation energy", "method": {"name": "r²SCAN+rVV10", "program": "dft", "known_error": "On molecular and organic crystals with hydrogen in our tests, none with a Hubbard U, it put 14 formation energies 0.1 eV per atom below their measured enthalpies, and made volumes 5% too small, on average. Its competing phases and elements may have used one too. Put on one zero, their energies agreed within 0.13 meV per atom in nine of ten, but about one magnetic run in fifty ended in another state."}, "notes": ["The hull is built from a list of measured and predicted phases of these elements, in the same method. Most of those were relaxed by a learned potential and then loosely by DFT, which in a few left the potential's cell as it was.", "The formation energy leaves out zero-point energy, which matters with so much hydrogen.", "An organic compound can lie far above the hull and still keep, since its bonds change only over high barriers.", "The groups are judged by their atoms' distances, and leave out bonds to metals.", "A label such as H1 counts that element's sites, in the structure's order.", "The formation energy is relative to bcc K, H₂ molecules, graphite and O₂ molecules.", "Our list of phases has no other structure of this formula, so none was compared.", "The gap in r²SCAN+rVV10 is typically 20 to 30% too narrow, by our tests."], "values": {"formation_energy_eV_per_atom": -0.903, "energy_above_hull_meV_per_atom": 174, "cohesive_energy_eV_per_atom": 4.86, "band_gap_eV": 2.82, "gap_is_direct": false, "least_direct_gap_eV": 2.94, "density_g_per_cm3": 1.74, "volume_Å3_per_atom": 12.04, "magnetic_order": "none", "covalent_groups_of_non_metals_per_formula_unit": {"C3H3O3": 1}, "dimensions_of_bonding": 2, "is_polar": false, "nearest_neighbours_Å": {"H–C": 1.09, "C–O": 1.22, "K–O": 2.64}, "neighbours": {"K": "7 O at 2.64 to 3.12 Å", "H1, H2 and H3": "1 C at 1.09 Å", "C1": "1 O at 1.22 Å and 2 C at 1.49 and 1.56 Å", "C2": "3 H at 1.09 Å and 1 C at 1.49 Å", "C3": "2 O at 1.25 Å (127° apart) and 1 C at 1.56 Å", "O1": "1 C at 1.22 Å and 1 K at 2.81 Å", "O2": "1 C at 1.25 Å and 3 K (1 at 2.64, 1 at 2.78 and 1 at 3.12 Å)", "O3": "1 C at 1.25 Å and 3 K (1 at 2.66, 1 at 2.67 and 1 at 2.72 Å)"}, "shortest_distances_of_other_pairs_Å": {"K–C": 3.23, "K–K": 3.89}, "lowest_mixture_of_other_formulas": [{"formula": "K4(CO3)2·3H2O", "space_group": "C2/c", "share_of_atoms": 0.525, "formation_energy_eV_per_atom": -1.595, "structure_is_from": "the Materials Project"}, {"formula": "C", "share_of_atoms": 0.25}, {"formula": "H2O", "space_group": "R-3", "share_of_atoms": 0.225, "formation_energy_eV_per_atom": -1.067, "structure_is_from": "the Materials Project"}], "energy_above_that_mixture_meV_per_atom": 174}, "measured": ["Measured at an unlisted temperature: a = 4.004 Å, b = 5.835 Å, c = 22.327 Å and β = 99.45° (Rach et al., Zeitschrift für anorganische und allgemeine Chemie, 1988; COD 5000117). The relaxed volume is 6.4% smaller. In the measured cell, the relaxed fractional coordinates put every atom within 0.21 Å of its measured place.", "Measured: volume 12.86 Å³/atom (diffraction)."], "structure": {"cell": {"a": 3.891, "b": 5.828, "c": 21.342, "beta": 95.84}, "sites": [["K", "4e", 0.1712, 0.1291, 0.1934], ["H", "4e", 0.2241, 0.709, 0.0012], ["H", "4e", 0.3224, 0.5789, 0.5617], ["H", "4e", 0.342, 0.2292, 0.9678], ["C", "4e", 0.3772, 0.5738, 0.093], ["C", "4e", 0.391, 0.7463, 0.5435], ["C", "4e", 0.4012, 0.114, 0.343], ["O", "4e", 0.2009, 0.0984, 0.5855], ["O", "4e", 0.3165, 0.1825, 0.8302], ["O", "4e", 0.3326, 0.5594, 0.8095]], "relaxed_in": "r²SCAN+rVV10", "before_relaxation": {"source": "a measured one from the Crystallography Open Database", "space_group": "P2_1/c", "cell": {"a": 4.004, "b": 5.835, "c": 22.327, "beta": 99.45}, "sites": [["K", "4e", 0.1611, 0.153, 0.1936], ["H", "4e", 0.2215, 0.7196, 0.0092], ["H", "4e", 0.3125, 0.5881, 0.5636], ["H", "4e", 0.3828, 0.2252, 0.9633], ["C", "4e", 0.3742, 0.5914, 0.0956], ["C", "4e", 0.3773, 0.7347, 0.5472], ["C", "4e", 0.4132, 0.1378, 0.3413], ["O", "4e", 0.2048, 0.0809, 0.5879], ["O", "4e", 0.3378, 0.1594, 0.8293], ["O", "4e", 0.3391, 0.5321, 0.8078]]}}, "notes_on_the_results": {"notes": ["DFT reaches this structure both by itself and after a learned potential has taken the relaxation's first steps. No distortion of lower symmetry was looked for, except any that an order of spins or orbitals brings, so the crystal may be unstable against one.", "Its volume ends 6% smaller than in the measured structure from which it began. The calculation leaves out thermal and zero-point expansion.", "The strongest bonds, judged by their lengths, form layers, and the shortest contact between those is H–O at 2.44 Å. Between atoms other than H it is C–O at 3.44 Å.", "The relaxed crystal is itself among the listed phases, and the Materials Project or the COD lists a sample in its space group.", "No moments survive from a start with parallel spins.", "The band gap is indirect, from a point near k = (0.5, 0.41, 0) to the zone-boundary point k = (0, 0.5, 0). The least direct gap lies at a point near k = (0, 0.41, 0). Here k is in the reciprocal axes of the conventional cell."]}, "run_times": {"relaxation_and_ground_state": ["The learned potential PET-MAD, first guess at the structure, which DFT may not use (40 atoms): 21 s on 4 vCPUs (AMD EPYC).", "r²SCAN+rVV10 single point, 2 runs (40 atoms, 20 k-points, spin-polarised): 10 to 12 s each on 16 vCPUs (AMD EPYC).", "r²SCAN+rVV10 relaxation, 4 runs (40 atoms): from 8 s (18 k-points, 6 steps) to 24 s (20 k-points, 14 steps) on 16 vCPUs (AMD EPYC), summing to 57 s.", "r²SCAN+rVV10 single point with band energies, 3 runs (40 atoms, 20 k-points): from 9 s (bands at 31 k-points) to 15 s (bands at 61 k-points) on 16 vCPUs (AMD EPYC), summing to 33 s.", "Together these used 31 vCPU-minutes."]}}